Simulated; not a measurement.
{"formula": "KBaCuH4", "space_group": "P2_1/m", "property": "spin–orbit splittings at the band edges", "method": {"name": "r²SCAN with spin–orbit coupling", "program": "dft", "known_error": "In our tests on 11 semiconductors with no atom heavier than tellurium, r²SCAN's split-off energies were typically 5% under the measured ones (in Carrier and Wei, arXiv:cond-mat/0403409), while its gaps are usually too narrow, and its spin splittings have had only one test against measurement (Sakano et al., arXiv:1205.3005)."}, "notes": ["The bands, and so the gap, were made self-consistent with spin–orbit coupling, with no atom moved.", "The crystal has an inversion, which with time reversal keeps every level twofold, so no band's spins are split.", "Coordinates of k are in the reciprocal axes of the conventional cell.", "The remaining notes are on the crystal's structure and ground state.", "The gap in r²SCAN is typically 20 to 30% too narrow, by our tests."], "structure": {"cell": {"a": 5.805, "b": 5.808, "c": 7.635, "beta": 93.08}, "sites": [["K", "2e", 0.244, 0.25, 0.0957], ["Ba", "2e", 0.7686, 0.25, 0.5123], ["Cu", "2e", 0.2625, 0.25, 0.6988], ["H", "2e", 0.277, 0.25, 0.4823], ["H", "2e", 0.5145, 0.25, 0.7977], ["H", "4f", 0.0959, 0.0312, 0.7429]], "relaxed_in": "r²SCAN", "starting_structure": "a guess, made by putting other elements into another crystal's structure, and relaxing or resizing it with learned potentials"}, "values": {"r²SCAN_gap_without_the_coupling_eV": 2.34, "r²SCAN_gap_with_the_coupling_eV": 2.32, "valence_top_at": "zone-boundary point k = (0, 0, 0.5)", "conduction_bottom_at": "near k = (0.38, 0.4, 0)", "valence_spin_splitting_meV": 0, "valence_spin_splitting_coefficient_α_eV_Å": 0, "conduction_spin_splitting_meV": 0, "conduction_spin_splitting_coefficient_α_eV_Å": 0}, "ground_state": {"method": "r²SCAN", "program": "dft", "energy_above_hull_meV_per_atom": 0, "magnetic_order": "none"}, "notes_on_the_results": {"notes": ["Without the coupling, neither edge is a threefold level that lies clear of the other bands, so no split-off energy is given.", "The remaining notes are on the crystal's structure and ground state.", "The crystal's relaxation began in space group P2_1 with 14 atoms in the primitive cell, and ended within 0.03 Å of the higher symmetry of space group P2_1/m."]}, "run_times": {"this_property": ["r²SCAN+SOC single point with band energies (14 atoms, 36 k-points, with a search for the band edges over many further k-points): 46 s on 16 vCPUs (Intel Xeon)."]}}